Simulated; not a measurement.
{"formula": "Sc2ZrAl6", "space_group": "P6/mmm", "property": "Bader charges", "method": {"name": "r²SCAN, with Bader's analysis of the density", "program": "our DFT code", "known_error": "In our tests on over 100 crystals, our DFT code's and VASP's mean charges of an element differed by 0.01 e in the median, and by about 0.3 e at most, in perchlorates, where our DFT code's match a calculation with all the electrons."}, "notes": ["A Bader charge is not an oxidation state: in a salt it's usually smaller, and in an alloy it also counts how the atoms share the space.", "Our own script averages the atoms' charges, and gives any maximum of the density on a bond between two like atoms of a non-metal or metalloid to those atoms.", "Electrons between the atoms, as in an electride, count as an atom's unless the density has a maximum there."], "structure": {"cell": {"a": 7.693, "c": 3.179}, "sites": [["Sc", "2c", "1/3", "2/3", 0], ["Zr", "1a", 0, 0, 0], ["Al", "6k", 0.3336, 0, 0.5]], "relaxed_in": "r²SCAN", "starting_structure": "a calculated one from the Alexandria database"}, "values": {"mean_charges_e": {"Sc": 1.35, "Zr": 1.06, "Al": -0.63}, "mean_basin_volumes_Å3": {"Sc": 12.1, "Zr": 16.6, "Al": 20.3}}, "ground_state": {"method": "r²SCAN", "program": "our DFT code", "energy_above_hull_meV_per_atom": 51, "magnetic_order": "none"}, "run_times": {"this_property": ["Our DFT code, r²SCAN single point with Bader charges (9 atoms, 784 k-points): 18 s on 4 vCPUs (AMD EPYC)."]}}